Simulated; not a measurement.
{"formula": "Pd7AgGe2", "space_group": "I4/mmm", "property": "Bader charges", "method": {"name": "r²SCAN, with Bader's analysis of the density", "program": "our DFT code", "known_error": "In our tests on over 100 crystals, our DFT code's and VASP's mean charges of an element differed by 0.01 e in the median, and by about 0.3 e at most, in perchlorates, where our DFT code's match a calculation with all the electrons."}, "notes": ["Sites are numbered by element in the order of the structure's list, and are given only where an element's atoms differ by 0.05 e or more.", "A Bader charge is not an oxidation state: in a salt it's usually smaller, and in an alloy it also counts how the atoms share the space.", "Our own script averages the atoms' charges, and gives any maximum of the density on a bond between two like atoms of a non-metal or metalloid to those atoms.", "Electrons between the atoms, as in an electride, count as an atom's unless the density has a maximum there."], "values": {"mean_charges_e": {"Pd": -0.18, "Ag": 0.14, "Ge": 0.56}, "charges_of_unlike_sites_e": {"Pd1": -0.14, "Pd2": -0.21, "Pd3": -0.17}, "mean_basin_volumes_Å3": {"Pd": 17.1, "Ag": 15.6, "Ge": 12.5}}, "structure": {"cell": {"a": 4.029, "c": 19.73}, "sites": [["Pd", "2a", 0, 0, 0], ["Pd", "4d", 0, 0.5, 0.25], ["Pd", "8g", 0, 0.5, 0.1013], ["Ag", "2b", 0, 0, 0.5], ["Ge", "4e", 0, 0, 0.1728]], "relaxed_in": "r²SCAN", "starting_structure": "a calculated one from the Alexandria database"}, "ground_state": {"method": "r²SCAN", "program": "our DFT code", "energy_above_hull_meV_per_atom": 33, "magnetic_order": "none"}, "run_times": {"this_property": ["Our DFT code, r²SCAN single point with Bader charges (10 atoms, 576 k-points): 27 s on 4 vCPUs (AMD EPYC)."]}}